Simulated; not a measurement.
{"formula": "TiIr4Zn2Sn", "space_group": "P4/mmm", "property": "relaxed structure and formation energy", "method": {"name": "r²SCAN", "program": "our DFT code", "known_error": "On alloys and other crystals with few anions or none in our tests, it missed measured formation enthalpies by 0.05 eV per atom and volumes by 1.5% on average. Its competing phases and elements may have used any of our builds. Put on one zero, their energies agreed within 0.13 meV per atom in nine of ten, but about one magnetic run in fifty ended in another state."}, "notes": ["A learned potential took the relaxation's first steps, and DFT finished it. No distortion of lower symmetry was looked for, except any that an order of spins or orbitals brings, so the crystal may be unstable against one.", "The values with spin–orbit coupling rest on a further run, with no atom moved. All the others leave it out. In our tests on six compounds, our DFT code and VASP differed by 0.01 eV per atom on average in the coupling's effect on the formation energy.", "The hull is built from a list of measured and predicted phases of these elements, in the same method. Most of those were relaxed by a learned potential and then loosely by DFT, which in a few left the potential's cell as it was.", "In our tests the cohesive energies of 22 transition metals missed by 0.4 eV per atom on average, and a compound carries its elements' errors in proportion.", "The states at the Fermi level are averaged over about 0.1 eV.", "A label such as Zn1 counts that element's sites, in the structure's order.", "Our list of phases has no other structure of this formula, so none was compared.", "r²SCAN puts grey tin, the reference for Sn, about 0.1 eV per atom too far below white tin, the metal (against the real difference in Mehl et al., arXiv:2010.07168). So a metal's formation energy can be about 0.1 eV too high for each Sn atom, as our fit to measured intermetallics also finds, with a wide scatter. That changes its energy above the hull only where elemental Sn is a competing phase."], "values": {"formation_energy_eV_per_atom": -0.485, "energy_above_hull_meV_per_atom": 60, "cohesive_energy_eV_per_atom": 5.41, "band_gap_eV": 0.0, "states_at_fermi_level_per_eV_per_atom": 0.24, "unenhanced_sommerfeld_coefficient_mJ_per_K2_per_mol_of_atoms": 0.56, "density_g_per_cm3": 15.09, "volume_Å3_per_atom": 14.66, "magnetic_order": "none", "formation_energy_with_spin_orbit_eV_per_atom": -0.458, "band_gap_with_spin_orbit_eV": 0.0, "states_at_fermi_level_with_spin_orbit_per_eV_per_atom": 0.26, "dimensions_of_bonding": 3, "is_polar": false, "nearest_neighbours_Å": {"Ir–Zn": 2.65, "Ti–Ir": 2.65, "Ir–Sn": 2.71}, "neighbours": {"Ti": "8 Ir at 2.65 Å and 4 Zn at 3.00 Å", "Ir": "2 Ti at 2.65 Å, 4 Zn (2 at 2.65 and 2 at 2.71 Å), 2 Sn at 2.71 Å and 4 Ir at 3.00 Å", "Zn1": "8 Ir at 2.71 Å and 4 Sn at 3.00 Å", "Zn2": "8 Ir at 2.65 Å and 4 Ti at 3.00 Å", "Sn": "8 Ir at 2.71 Å and 4 Zn at 3.00 Å"}, "lowest_mixture_of_other_formulas": [{"formula": "TiIr3", "space_group": "Pm-3m", "share_of_atoms": 0.365, "formation_energy_eV_per_atom": -0.782, "structure_is_from": "the Materials Project"}, {"formula": "Ir4Zn9", "space_group": "I4/mmm", "share_of_atoms": 0.312, "formation_energy_eV_per_atom": -0.305, "structure_is_from": "our own calculations"}, {"formula": "IrSn2", "space_group": "Fm-3m", "share_of_atoms": 0.188, "formation_energy_eV_per_atom": -0.298, "structure_is_from": "the Materials Project"}, {"formula": "TiIr2Zn", "space_group": "Fm-3m", "share_of_atoms": 0.135, "formation_energy_eV_per_atom": -0.801, "structure_is_from": "the Materials Project"}], "energy_above_that_mixture_meV_per_atom": 60}, "structure": {"cell": {"a": 4.237, "c": 6.535}, "sites": [["Ti", "1a", 0, 0, 0], ["Ir", "4i", 0, 0.5, 0.2426], ["Zn", "1b", 0, 0, 0.5], ["Zn", "1c", 0.5, 0.5, 0], ["Sn", "1d", 0.5, 0.5, 0.5]], "relaxed_in": "r²SCAN", "before_relaxation": {"source": "a calculated one from the Open Quantum Materials Database", "space_group": "P4/mmm", "cell": {"a": 4.264, "c": 6.6}, "sites": [["Ti", "1a", 0, 0, 0], ["Ir", "4i", 0, 0.5, 0.2416], ["Zn", "1b", 0, 0, 0.5], ["Zn", "1c", 0.5, 0.5, 0], ["Sn", "1d", 0.5, 0.5, 0.5]]}}, "notes_on_the_results": {"notes": ["The formation energy is relative to ω-Ti (lower in r²SCAN than its usual form), fcc Ir, hcp Zn and grey Sn.", "No lower state came from starting with parallel spins.", "Its electrons could fill whole bands, but these overlap the next by at least 0.96 eV."]}, "run_times": {"relaxation_and_ground_state": ["The learned potential PET-MAD, first guess at the structure, which DFT may not use (8 atoms): 14 s on 4 vCPUs (AMD EPYC).", "Our DFT code, r²SCAN single point, 5 runs (8 atoms): from 8 s (256 k-points, light settings) to 16 s (720 k-points) on 4 vCPUs (AMD EPYC), summing to 61 s.", "Our DFT code, r²SCAN relaxation (8 atoms, 288 k-points, 9 steps): 23 s on 4 vCPUs (AMD EPYC).", "Our DFT code, r²SCAN relaxation (8 atoms, 720 k-points, 7 steps): 12 s on 16 vCPUs (AMD EPYC).", "Our DFT code, r²SCAN single point with band energies (8 atoms, 384 k-points, bands at 186 k-points): 18 s on 4 vCPUs (AMD EPYC).", "Our DFT code, r²SCAN single point with density of states (8 atoms, 245 k-points, 1,960-point k-mesh for the density of states): 15 s on 4 vCPUs (AMD EPYC).", "Our DFT code, r²SCAN+SOC single point with density of states (8 atoms, 245 k-points, 1,960-point k-mesh for the density of states): 22 s on 16 vCPUs (AMD EPYC).", "Together these used 18 vCPU-minutes."]}}